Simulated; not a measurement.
{"formula": "Be2SeS", "space_group": "I-42d", "property": "point defect", "of": {"defect": "P on S's site"}, "method": {"name": "r²SCAN supercell at one k-point, searched from several starting structures in PBEsol, corrected for its size, and set against HSE06's band edges", "program": "VASP 6.6.1, with our DFT code for the band edges and the permittivity, and pydefect 0.10.1 for the correction", "known_error": "Twenty-four acceptors' levels were 0.26 eV from measured ones on average, and mostly too deep, and localised holes were up to 0.8 eV too deep; formation energies were 0.5 eV off for Schottky and Frenkel pairs, nearly all in halides, and a like calculation of neutral oxygen vacancies was 0.8 eV off."}, "notes": ["The remaining notes are on the crystal's structure and ground state.", "The gap in r²SCAN is typically 20 to 30% too narrow, by our tests."], "caution": "Some of these results are doubtful; see the notes after them.", "structure": {"cell": {"a": 5.015, "c": 10.022}, "sites": [["Be", "8d", 0.268, 0.25, 0.125], ["Se", "4a", 0, 0, 0], ["S", "4b", 0, 0, 0.5]], "relaxed_in": "r²SCAN", "starting_structure": "a calculated one from the Alexandria database"}, "values": {"host_band_gap_eV": 3.7, "stable_charges": [1, 0, -1], "transition_levels": [{"charges": "+1/0", "above_valence_band_eV": null, "below_conduction_band_eV": null}, {"charges": "0/-1", "above_valence_band_eV": 1.2, "below_conduction_band_eV": 2.5}], "formation_energy_with_fermi_level_at_valence_band_top_eV": {"+3": 2.06, "+2": 1.57, "+1": 1.12, "0": 1.28, "-1": 2.48}, "formation_energy_with_fermi_level_in_mid_gap_eV": 0.63, "growth_for_these_energies": {"favours_the_defect": "most", "chemical_potentials_from_elements_at_0_K_eV": {"P": -0.49, "S": -2.22}, "in_equilibrium_with": ["the phases into which the crystal would decompose, in its place", "solid BeS from the Materials Project", "solid Be₃P₂ (structure by analogy)", "solid BeP₂ from the Materials Project"]}, "unpaired_electrons": {"+1": 0, "0": 1, "-1": 0}}, "ground_state": {"method": "r²SCAN", "program": "our DFT code", "energy_above_hull_meV_per_atom": 10, "magnetic_order": "none"}, "notes_on_the_results": {"notes": ["Charges from +3 to −1 were calculated, in a supercell of 64 atoms whose images lie 10.0 Å apart. There, at one mean-value k-point, away from Γ, VASP relaxed 17 defect structures with PBEsol, and then, with r²SCAN, the best at each charge that the defect held. A relaxation stops, often at its first step in the second functional, once it is predicted to gain under 4 meV more in the first or 8 meV in the second, and that gain is counted. One that runs out of steps may have up to 50 meV left. The size correction (after Kumagai and Oba) uses a static permittivity of 7.3.", "Aligned by the mean electrostatic potential, HSE06's valence-band top lies 0.38 eV below r²SCAN's, and its conduction-band bottom 0.04 eV above r²SCAN's, whose gap is 3.27 eV with the supercell's settings. Unless it is said below, a deep level stays put while those edges move, so its depth changes by that edge's shift.", "The level (+1/0) isn't settled, since if the localised hole comes out too deep, it comes out too near the valence band. The crossing (+1/−1) doesn't depend on that, and lies 0.68 eV above the valence-band top. At the level (0/−1) the hole is localised on a single P (one with 4 Be neighbours), though it is at the point of spreading. Its energy is taken from the orbital that it empties, in the distorted cell with that orbital filled, since r²SCAN would spread it out, and moves with the valence-band top from r²SCAN to HSE06. In our tests holes that spread this far over their neighbours came out 0.2 to 0.3 eV too deep in a cell of the usual size.", "At a charge of −1, it has 4 Be at 2.09 Å, where S had 4 Be at 2.12 Å. At a charge of +1, it has 3 Be at 2.10 to 2.13 Å, where S had 4 Be at 2.12 Å (of which 1 Be is now 2.71 Å away), and lies 0.3 Å off the site. At a charge of 0 the defect has the localised hole. 38% of its orbital is on one P, with 18% in all on two Be and 18% in all on two Se nearby. The P's 4 bonds to Be, of 2.09 Å, lengthen by between 0.01 and 0.19 Å.", "These energies put the crystal 10 meV per atom above its competing phases of other formulas, which is within the functional's error, so it is taken as level with them, which narrows the chemical potentials' range or fixes them.", "The following capture's numbers are only for information, and aren't settled, since the carrier is loosely trapped, and in GaN such a one's emission came out 0.8 eV too low. At a charge of 0 the defect can capture an electron from the conduction-band bottom, which frees 2.50 eV. The atoms then move, by 1.3 amu^½ Å in mass-weighted distance, and give 0.47 eV to phonons, so the emission peaks at 2.03 eV. Of that relaxation, 0.10 eV is the correction for the cell's size, mostly for the ions' polarisation beyond it. The motion and its forces are only those within the cell. By the forces that set off that motion, the phonons' mean energy is 64 meV, and so the Huang–Rhys factor is 7.3. That makes the band 0.41 eV wide at half its height in the cold, and 0.44 eV at 300 K. The two states' parabolas cross 2.2 eV up, which is the classical barrier to capture without light. Any error in HSE06's gap passes into these energies.", "These numbers aren't settled, and are only for information. Counted from the valence-band top, the runs put the level (+1/0) at 0.16 eV.", "With the Fermi level less than 1.22 eV below the conduction-band bottom its energy is below zero, so it would form until it had pushed the Fermi level back.", "The size correction reaches 1.9 eV, so the energy at a charge of +3 is less sure. Only the nearest neighbours are listed, so longer bonds may be left out. HSE06 often makes so wide a gap too narrow, by a few tenths of an eV or, in the widest, by over 2 eV, so levels may lie further from one edge or both than is given, and one just inside the true gap may be missed. The edges' error also passes into the formation energies of charged states, and of those with a shallow or localised carrier."]}, "run_times": {"this_property": ["Our DFT code, r²SCAN single point (8 atoms, 75 k-points): 5 s on 4 vCPUs (Intel Xeon).", "Our DFT code, HSE06 single point with band energies (8 atoms, 75 k-points, bands at 1 k-point): 10 s on 16 vCPUs (AMD EPYC).", "Our DFT code, r²SCAN single point with band energies (8 atoms, 147 k-points, bands at 4 k-points): 6 s on 4 vCPUs (Intel Xeon).", "Our DFT code, r²SCAN DFPT Γ-point phonons, permittivity and Born charges with their ground state (8 atoms, 75 k-points, further k-points of its own for the field's response): 25 s on 4 vCPUs (AMD EPYC).", "pydefect, finite-size charge corrections, 27 runs: 2 to 4 s each on 4 vCPUs, summing to 66 s.", "Its runs, timed or not, include those on the perfect crystal, and any on an element, but not those behind its hull of competing phases."]}}